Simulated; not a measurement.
{"material": "amorphous Ta₅₄Ga₂₅Zr₂₁ oxide", "family": "optical oxide films and glasses", "design": {"base": "Ta", "second": "Zr", "second_percent": 21, "third": "Ga", "third_percent": 25, "fourth": null, "fourth_percent": 0}, "nominal_atomic_percent": {"Ga": 7.95, "O": 68.2, "Ta": 17.17, "Zr": 6.68}, "method": "The learned potential PET-MAD-S 1.6 cooled 6 melts of about 102 atoms (starting temperature 3800 to 4500 K) at 84 to 98 K/ps, with its pressure corrected to DFT's, to 45% of their starting temperature, and then to 300 K in a few ps. r²SCAN+rVV10 then relaxed each glass's atoms and volume at 0 K. Springs kept the hot anions from pairing. So fast a quench leaves more disorder than a real glass has, and the composition may really crystallise or unmix. VASP then calculated the cells in r²SCAN+rVV10 at one k-point, without spin. A cell counts as relaxed if no force is over 0.15 eV/Å. A learned potential proposes how the ions follow a strain or a field, and directions in which it slides are pinned. That can leave one cell's modulus a fifth too high. The moduli are Voigt's averages, an upper bound. Neighbours are counted within 1.32 times the cation's usual distance to its three nearest anions, and their means are over the cations. The mean bond length averages each kind of bond's median. The formation energy is from the elements' crystals and molecules, whose runs had their own cutoff and k-meshes, with no correction. The electrons' responses are plain r²SCAN's. The spectrum is of independent electrons on a finer mesh, with the empty bands raised by HSE06's shift. Tauc's line is fitted where α is 30,000 to 200,000 per cm, and no gap is given where it ends well below the cells' lowest transitions. The index is at 633 nm, from ε∞ in a finite field, with that spectrum's dispersion.", "check_against_measurements": {"summary": "Against measurements on dense films and bulk glasses of oxides and oxynitrides, this method's mean error, and its root-mean-square error in a change, were: density 1% low and 5% (45 cases); Young's modulus 18% low and 21% (29 cases); index 1% high and 3% (34 cases); dielectric constant κ 3% low and 37% (76 cases); Tauc gap 13% low and 23% (31 cases, and 1 with no value). Over amorphous materials of all sorts, they were 1% high and 2% for 50 bond lengths, and 1% high and 13% for 53 coordination numbers. No formation energy or thermal conductivity was compared.", "properties": {"density": {"bar": "met", "least_change_taken_as_resolved": "12%"}, "Young's modulus": {"bar": "missed, with an error in a change of 21% (23% among films), against a bar of 11% and 64% for predicting no change", "least_change_taken_as_resolved": "26%"}, "refractive index": {"bar": "missed, with an error in a change of 4.1% among films, against a bar of 3.5% and 19% for predicting no change", "least_change_taken_as_resolved": "7%"}, "dielectric constant κ": {"bar": "missed, with an error in a change of 37% (45% among films), against a bar of 15% and 90% for predicting no change", "least_change_taken_as_resolved": "57%"}, "Tauc gap": {"bar": "missed, with an error in a change of 23%, against a bar of 9% and 39% for predicting no change", "least_change_taken_as_resolved": "26%"}, "mean bond length": {"bar": "missed, with an error in a change of 2.7% among films, against a bar of 2% and 22% for predicting no change", "least_change_taken_as_resolved": "4%"}, "mean coordination number": {"bar": "missed, with an error in a change of 13% (15% among films), against a bar of 10% and 69% for predicting no change", "least_change_taken_as_resolved": "17%"}}}, "density_g_per_cm3": {"mean": 6.744, "standard_error": 0.096, "cells": 6}, "youngs_modulus_gpa": {"mean": 105.82, "standard_error": 4.273, "cells": 6}, "refractive_index": {"mean": 2.063, "standard_error": 0.016, "cells": 4}, "static_dielectric_constant": {"mean": 17.982, "standard_error": 1.453, "cells": 4}, "tauc_gap_ev": {"mean": 4.864, "standard_error": 0.029, "cells": 4}, "mean_coordination": {"mean": 5.559, "standard_error": 0.058, "cells": 6}, "mean_bond_length_angstrom": {"mean": 1.989, "standard_error": 0.004, "cells": 6}, "formation_energy_ev_per_atom": {"mean": -2.938, "standard_error": 0.011, "cells": 6}, "reuss_lower_bound_on_youngs_modulus_gpa": 87.426, "neighbours": {"Ga": {"O": {"number": 4.551, "median_distance_angstrom": 1.886}}, "O": {"Ga": {"number": 0.533, "median_distance_angstrom": 1.886}, "Ta": {"number": 1.435, "median_distance_angstrom": 1.969}, "Zr": {"number": 0.624, "median_distance_angstrom": 2.123}}, "Ta": {"O": {"number": 5.714, "median_distance_angstrom": 1.969}}, "Zr": {"O": {"number": 6.366, "median_distance_angstrom": 2.123}}}, "spectrum": {"note": "Near and below the gap it includes the defect states that so fast a quench leaves.", "photon_energy_ev": [3.9, 4.4, 4.9, 5.4, 5.9, 6.4, 6.9, 7.4, 7.9], "epsilon_2": [0.0, 0.0, 0.038, 0.707, 2.401, 4.419, 5.282, 5.248, 4.885]}, "notes_on_the_results": {"remarks": ["HSE06's highest filled and lowest empty levels at Γ, which may be a defect's, lie 4.77, 4.85, 4.89, 4.84 eV apart in the cells. It puts the six levels on each side of the gap 1.09 eV further apart, on average, than r²SCAN does.", "Tauc's line is fitted to the cells' mean r²SCAN spectrum of independent electrons, raised by that much, where α is 30,000 to 200,000 cm⁻¹. α first reaches 10,000 cm⁻¹ at 5.05 eV and 100,000 cm⁻¹ at 5.50 eV.", "The cells' own indices are 2.040, 2.098, 2.033, 2.081, and those cells' mean density is 6.688 g/cm³."]}, "run_times": ["melt and quench on the learned potential PET-MAD-S 1.6 (with VASP's single points, to correct its pressure), 6 runs (98 to 104 atoms): 7,670 to 9,859 s each on 4 vCPUs (AMD EPYC).", "r²SCAN+rVV10 relaxation in VASP, 6 runs (98 to 104 atoms): 1,188 to 1,939 s each on 16 vCPUs (AMD EPYC, Intel Xeon).", "r²SCAN response to a field in VASP, 4 runs (101 to 104 atoms): 2,840 to 3,669 s each on 16 vCPUs (AMD EPYC).", "r²SCAN+rVV10 force constants in VASP, 4 runs (101 to 104 atoms): 1,334 to 1,664 s each on 16 vCPUs (AMD EPYC).", "r²SCAN+rVV10 elastic constants in VASP, 6 runs (98 to 104 atoms): 1,469 to 2,691 s each on 16 vCPUs (AMD EPYC, Intel Xeon).", "HSE06 levels in VASP, 4 runs (101 to 104 atoms): 306 to 417 s each on 16 vCPUs (AMD EPYC, Intel Xeon).", "r²SCAN optical spectrum in VASP, 4 runs (101 to 104 atoms): 675 to 1,784 s each on 16 vCPUs (AMD EPYC, Intel Xeon)."]}